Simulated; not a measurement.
{"formula": "FeSO4·H2O", "space_group": "C2/c", "property": "relaxed structure and ground state", "method": {"name": "r²SCAN+rVV10", "program": "dft", "in_general": "The crystal is relaxed with density functional theory in a plane-wave PAW code, using r²SCAN+rVV10, with spin. That is r²SCAN, a meta-GGA functional, with the nonlocal rVV10 term for dispersion forces. DFT starts from a learned potential's guess (PET-MAD or PET-OMat) where that lies near the starting structure, and from the starting structure too where the guess goes far. A few collinear magnetic orders are tried wherever a moment survives, and the relaxation keeps the starting symmetry unless such an order lowers it. All this is at 0 K, for perfectly ordered crystals, without zero-point energy, spin–orbit coupling or a Hubbard U."}, "structure": {"cell": {"a": 6.997, "b": 7.543, "c": 7.518, "beta": 116.37}, "sites": [["Fe", "4c", 0.25, 0.25, 0], ["H", "8f", 0.0846, 0.0299, 0.7054], ["S", "4e", 0, 0.4057, 0.25], ["O", "4e", 0, 0.8942, 0.25], ["O", "8f", 0.0129, 0.2955, 0.0947], ["O", "8f", 0.1926, 0.4777, 0.8385]], "relaxed_in": "r²SCAN+rVV10", "starting_structure": "a measured one from the Crystallography Open Database", "before_relaxation": {"space_group": "C2/c", "cell": {"a": 7.116, "b": 7.518, "c": 7.599, "beta": 116.31}, "sites": [["Fe", "4c", 0.25, 0.25, 0], ["H", "8f", 0.0475, 0.0166, 0.6871], ["S", "4e", 0, 0.3962, 0.25], ["O", "4e", 0, 0.8989, 0.25], ["O", "8f", 0.0289, 0.2839, 0.1058], ["O", "8f", 0.1868, 0.4918, 0.8499]]}}, "values": {"volume_Å3_per_atom": 9.87, "density_g_per_cm3": 3.17, "formation_energy_eV_per_atom": -1.391, "cohesive_energy_eV_per_atom": 4.38, "band_gap_eV": 1.33, "least_direct_gap_eV": 1.33, "magnetic_order": "antiferromagnetic", "net_spin_moment_μB_per_formula_unit": 0.0, "largest_atomic_spin_moment_μB": 3.41}, "measured": ["Measured at 298 K: a = 7.116 Å, b = 7.518 Å, c = 7.599 Å and β = 116.31° (Kaduk, Acta Crystallographica B, 2002; COD 2103101). The relaxed volume is 2.5% smaller. In the measured cell, the relaxed fractional coordinates put every atom but H within 0.16 Å of its measured place, and every H within 0.26 Å. A measured place of H is often rough, above all where it was found with X-rays, which hardly see H and put it too near the atom that it is bonded to."], "notes_on_the_results": {"notes": ["Relaxed FeSO₄·H₂O: space group C2/c, 18 atoms in the primitive cell, 9.87 Å³ per atom, 3.17 g/cm³", "Neighbours: Fe has 6 O (2 at 2.04, 2 at 2.10 and 2 at 2.20 Å) [FeO₆ octahedron, angles 85 to 95°]. H has 1 O at 0.98 Å, and faces 1 O at 1.78 Å (O–H···O 155°). S has 4 O (2 at 1.47 and 2 at 1.50 Å). O1 has 2 H at 0.98 Å (109° apart) and 2 Fe at 2.20 Å (Fe–O–Fe 121°). O2 has 1 S at 1.47 Å and 1 Fe at 2.10 Å (S–O–Fe 134°). O3 has 1 S at 1.50 Å and 1 Fe at 2.04 Å (S–O–Fe 131°). The shortest Fe–Fe distance is 3.83 Å.", "DFT ends in this structure both from the starting structure and from a learned potential's guess.", "Formation energy: −1.391 eV per atom, from ferromagnetic bcc Fe (space group Im-3m), H₂ molecules, orthorhombic S₈ (space group Fddd) and O₂ molecules.", "Magnetism: antiferromagnetic, with no net moment. Spins are opposed in all of the Fe–Fe pairs at 3.83 Å and in all at 5.14 Å. The spins form alternating (100) layers, 3.1 Å apart. The moments within atomic spheres, whose radii are about 0.4 of each atom's shortest bond and so grow with it, are Fe ±3.41 μB.", "This is the lowest state found from ten collinear starts. On the structure relaxed from parallel spins, rougher runs with fewer k-points give the states these energies in meV per Fe, by the share of Fe–Fe pairs that are opposed: this order (all at 3.83 Å and all at 5.14 Å), −15.1; all at 3.83 Å and half at 5.14 Å, −11.4; half at 3.83 Å and all at 5.14 Å, −9.3; all at 3.83 Å and none at 5.14 Å, −9.2; parallel, 0. With the full k-points, and relaxed only where that promised a gain, this state lies 15.0 meV per Fe below parallel spins. Relaxing this order promised next to no gain, so its structure is the one to which the parallel start relaxed. The list leaves out further states, from −7.6 up.", "Band gap (r²SCAN+rVV10): 1.33 eV, direct. That is in the zone of the magnetic cell, which is twice as large as the crystal's primitive cell and folds its bands."]}, "run_times": {"this_calculation": ["r²SCAN+rVV10 single point, 6 runs (18 atoms): from 6 s (36 k-points, spin-polarised, light settings) to 29 s (48 k-points, spin-polarised) on 4 vCPUs (AMD EPYC), summing to 69 s.", "r²SCAN+rVV10 single point, 12 runs (spin-polarised): from 5 s (18 atoms, 36 k-points, light settings) to 18 s (36 atoms, 120 k-points) on 16 vCPUs, summing to 1.9 min.", "r²SCAN+rVV10 relaxation, 2 runs (18 atoms, spin-polarised): 12 s (32 k-points, 9 steps) and 32 s (48 k-points, 8 steps) on 16 vCPUs.", "r²SCAN+rVV10 single point with band energies, 2 runs (36 atoms, 120 k-points, spin-polarised): 33 s (bands at 75 k-points) and 36 s (bands at 18 k-points) on 16 vCPUs.", "Together these used 64 vCPU-minutes."]}}